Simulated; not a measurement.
{"formula": "CuFe(PO4)2", "space_group": "P2_1/m", "property": "orbital make-up of the electronic states", "method": {"name": "r²SCAN+U (U = 3 eV on Cu and 2.5 eV on Fe), with Löwdin's projections of the states", "program": "our DFT code", "known_error": "In our tests on eleven compounds of Cr to Ni, VASP's U, which acts on other orbitals than our DFT code's, gave the d states 1 to 9 points more of the valence edge, in one made the lowest empty state another band's, and moved the d states' centre up by up to 0.4 eV and the anion's p down by up to 0.6 in the five where those were compared, while another choice of orbitals often changes a share by 10 to 60% of itself."}, "notes": ["Our DFT code projects the states on free atoms' orbitals, made orthogonal by Löwdin's method, and our own script averages over energy, so counts and shares are approximate.", "A shell's centre is the mean energy of the middle 80% of its filled states, over all its element's atoms, and its marks are the means around their 10% and 90% points. Its count includes its share of the bonds, so a formally empty shell has one too.", "What a shell has below the lowest energy that is counted, as in the 2s bands of N, O and F, is left out, so its count can be short.", "Energies are from the valence-band top, and states are counted down to −12 eV. A shell may have gaps between its marks, so its centre is a mean and needn't be a level. Weight in a distant band can pull a mark far out, and the centre too.", "The U lowers the filled states of the shell that it acts on and raises the empty ones, so these figures depend on its size.", "The shares of the highest filled and the lowest empty state are means over any states that are degenerate with them. Those within 0.3 eV can differ, since a flatter band nearby can outweigh that state.", "The rest of the states lies in shells that aren't named, such as most elements' outer s, or in no orbital, as between the atoms. Most metals' empty p shells aren't projected on, so their neighbours' counts and shares take in part of that weight.", "The remaining notes are on the crystal's structure and ground state.", "In our tests on oxides, the gap in r²SCAN with a U missed measured ones by 0.5 eV on average, and was about as often too wide as too narrow.", "r²SCAN+U can choose the wrong magnetic order, or give one to a crystal that really has none."], "caution": "The crystal's structure or ground state is in some doubt; see the notes after the results.", "structure": {"cell": {"a": 4.921, "b": 5.89, "c": 10.001, "beta": 95.53}, "sites": [["Cu", "2e", 0.1466, 0.25, 0.1932], ["Fe", "2e", 0.444, 0.25, 0.7071], ["P", "2e", 0.6153, 0.25, 0.3996], ["P", "2e", 0.948, 0.25, 0.8932], ["O", "2e", 0.2446, 0.25, 0.8716], ["O", "2e", 0.2989, 0.25, 0.3646], ["O", "2e", 0.6514, 0.25, 0.5522], ["O", "2e", 0.9034, 0.25, 0.0429], ["O", "4f", 0.2279, 0.556, 0.1796], ["O", "4f", 0.2623, 0.5379, 0.6607]], "relaxed_in": "r²SCAN+U (U = 3 eV on Cu and 2.5 eV on Fe)", "starting_structure": "a calculated one from the Materials Project"}, "values": {"filled_shells": {"Cu 3d": {"electrons_per_atom": 9.1, "centre_eV": -3.96, "lower_mark_eV": -6.3, "upper_mark_eV": -1.9}, "Fe 3d": {"electrons_per_atom": 5.6, "centre_eV": -5.79, "lower_mark_eV": -7.6, "upper_mark_eV": -1.9}, "P 3p": {"electrons_per_atom": 1.0, "centre_eV": -5.2, "lower_mark_eV": -7.1, "upper_mark_eV": -2.5}, "O 2p": {"electrons_per_atom": 5.0, "centre_eV": -3.12, "lower_mark_eV": -7.0, "upper_mark_eV": -0.6}}, "shares_within_0.3_eV_of_the_valence_band_top_percent": {"O 2p": 91, "Fe 3d": 5, "Cu 3d": 2, "the rest": 2}, "shares_within_0.3_eV_of_the_conduction_band_bottom_percent": {"O 2p": 52, "Cu 3d": 37, "Fe 3d": 2, "P 3p": 2, "the rest": 7}, "shares_of_the_highest_filled_state_percent": {"O 2p": 97, "Fe 3d": 1, "Cu 3d": 1, "the rest": 1}, "shares_of_the_lowest_empty_state_percent": {"O 2p": 48, "Cu 3d": 40, "P 3p": 2, "Fe 3d": 2, "the rest": 8}}, "ground_state": {"method": "r²SCAN+U", "program": "our DFT code", "energy_above_hull_meV_per_atom": 90, "magnetic_order": "antiferromagnetic"}, "notes_on_the_results": {"notes": ["The remaining notes are on the crystal's structure and ground state.", "The electrons with a U may settle in several states, and this is the lowest that a search found in this cell."]}, "run_times": {"this_property": ["Our DFT code, r²SCAN+U single point with density of states (48 atoms, 48 k-points, 384-point k-mesh for the density of states, spin-polarised): 4.7 min on 16 vCPUs (AMD EPYC)."]}}